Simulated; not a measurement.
{"formula": "Sc6Ir5Cu", "space_group": "Immm", "property": "optical response and colour of a metal", "method": {"name": "r²SCAN", "program": "dft", "known_error": "In our tests on 21 metals, its reflectance near 633 nm missed the measured one by 4 percentage points in the median, but by 19 to 28 in copper, TiN and AuAl₂, and in an earlier test by 38 in VN."}, "notes": ["The spectrum is that of independent particles, without local fields or spin–orbit coupling. The free electrons' damping isn't calculated, but taken as 0.1 eV. The transitions between bands are smeared by 0.1 eV, and their lifetimes, which would smooth peaks and dips, are left out.", "A reflectance is a flat surface's at normal incidence, and the colour is that of its mirror reflection in daylight. They and ε are means over polarisations. The film is free-standing and has that mean ε, and the sunlight is AM1.5G. The sphere is far smaller than the wavelength, and a value for a range is a mean over photon energy. The dip is the lowest clear local minimum from 390 to 750 nm, and its place is only rough.", "The lowest plasmon is taken as the first energy at which ε₁ rises through zero with an ε₂ under 2, or under 5 if that zero is sharp. The strongest peak of energy loss can lie far higher. Over 8 eV ε₁ often grazes zero, so the plasmon can be many eV wide, and another zero could have counted. Its energy hasn't been tested against measurement."], "structure": {"cell": {"a": 4.574, "b": 6.345, "c": 13.744}, "sites": [["Sc", "4g", 0, 0.2504, 0], ["Sc", "8l", 0, 0.2495, 0.3328], ["Ir", "2b", 0, 0.5, 0.5], ["Ir", "4i", 0, 0, 0.1659], ["Ir", "4j", 0.5, 0, 0.3335], ["Cu", "2c", 0.5, 0.5, 0]], "relaxed_in": "r²SCAN", "starting_structure": "a guess, made by putting other elements into another crystal's structure, and relaxing or resizing it with learned potentials"}, "values": {"unscreened_plasma_energy_of_free_electrons_eV": 3.83, "least_unscreened_plasma_energy_over_polarisations_eV": 3.12, "polarisation_of_plasmon_and_onset": "along c", "lowest_plasmon_eV": 12.82, "interband_onset_eV": null, "reflectance_percent": {"450 nm": 32, "550 nm": 50, "633 nm": 60, "650 nm": 62}, "permittivity_at_633_nm": {"ε1": -7.0, "ε2": 12}, "dip_in_reflectance": {"wavelength_nm": 400, "reflectance_percent": 30}, "interband_ε2": {"0.5 eV": 80, "0.75 eV": 73, "1 eV": 58, "1.25 eV": 41, "1.5 eV": 24, "2 eV": 12, "3 eV": 7.1, "5 eV": 17}, "plasmonic_quality_−ε1/ε2_at_633_nm": 0.57, "colour_CIELAB": {"L*": 76, "a*": 3, "b*": 21, "C*": 21}, "sunlight_absorbed_by_an_opaque_piece_percent": 39, "daylight_through_a_10_nm_film_percent": 40, "width_of_hyperbolic_range_eV": 0.0, "absorption_of_a_small_sphere_in_water_um2_per_um3": {"400 to 700 nm": 23, "700 to 1350 nm": 4.0}, "mean_interband_ε2_from_800_to_2500_nm": 54}, "ground_state": {"method": "r²SCAN", "program": "dft", "energy_above_hull_meV_per_atom": 0, "magnetic_order": "none"}, "notes_on_the_results": {"notes": ["The free electrons' plasma energy is 3.83 eV (4.1 along a, 3.1 along b and 4.2 along c). The plasmon is given for light polarised along c, where the crystal conducts best. That polarisation's ε₁ first rises through zero at 2.58 eV, but with an ε₂ of 6.9 that is too damped to count as a plasmon. The lowest zero that is sharp, or has little loss, is the plasmon at 12.82 eV.", "Up to 8 eV, the mean ε₂ of the transitions between bands has a local peak of 20 at 4.6 eV. For light polarised along c, the ε₂ of the transitions between bands is already over 1 at 0.3 eV, the lowest energy that is looked at, so no onset is given. A clear window, in which it stays under 1 just above the plasmon, is looked for only where the plasmon lies under 5 eV.", "At 633 nm, depending on the polarisation, it reflects 61% along a, 61% along b and 58% along c, a contrast of 3 points.", "Between 0.5 and 5 eV, a small sphere of it in water absorbs with its most prominent peak at 2.47 eV, where its cross-section for each volume is 30 μm² per μm³ and ε is −0.76 + 7.1i for the polarisation that absorbs most. The sphere's plasmon needs ε₁ near −3.5 and a small ε₂.", "From 0.39 eV to 0.95 eV, ε₁ is negative for one polarisation and positive for another, and that is the widest of several such stretches. But to count as hyperbolic it has to be larger in size than ε₂ in both, and no such range is 0.05 eV wide. Within that stretch it comes nearest at 0.52 eV, where ε is −18 + 94i along a, 18 + 81i along b and −37 + 94i along c."]}, "run_times": {"this_property": ["r²SCAN single point with independent-particle optics (12 atoms, 320 k-points, 160-point k-mesh for the optics, 201 bands, k·p interpolation between the k-points): 5.8 min on 4 vCPUs (Intel Xeon)."]}}